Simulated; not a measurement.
{"formula": "Ta2O3(TeO3)2", "space_group": "P2_1/c", "property": "point defect", "of": {"defect": "Te vacancy", "site": ["Te", "4e", 0.1292, 0.6367, 0.8162]}, "method": {"name": "HSE06 supercell at one k-point, with the atoms held where r²SCAN left them after a search in PBEsol, and corrected for its size", "program": "VASP 6.6.1, with our DFT code for the band gap and the permittivities, and pydefect 0.10.1 for the correction"}, "notes": ["At a charge of −2 or above, the vacancy's holes can bond the anions around it in many ways. So further starting structures brought those anions together, or moved one towards the empty site. The most promising new structures, if any, were also relaxed in r²SCAN, and count where it finds them clearly lower. A still lower one isn't ruled out.", "Each charge's spin was chosen at a k-point that splits degenerate levels, and in PBEsol unless another came close there, so a higher one may be the true one. Only the nearest neighbours are listed, so longer bonds may be left out.", "In such a compound of Ta, HSE06's gap may be too wide as well as too narrow, and the levels' depths err with it.", "The remaining notes are on the crystal's structure and ground state.", "In a wide-gap oxide of Ti, V, Nb, Ta, Mo or W, the gap in r²SCAN is typically 0 to 15% below the measured edge of absorption, by our tests."], "caution": "Some of these results are doubtful; see the notes after them.", "values": {"host_band_gap_eV": 4.67, "stable_charges": [2, 1, 0, -4], "transition_levels": [{"charges": "+2/+1", "above_valence_band_eV": 0.69, "below_conduction_band_eV": 3.98}, {"charges": "+1/0", "above_valence_band_eV": 1.58, "below_conduction_band_eV": 3.09}, {"charges": "0/-4", "above_valence_band_eV": 2.38, "below_conduction_band_eV": 2.3}]}, "structure": {"cell": {"a": 7.155, "b": 7.557, "c": 14.731, "beta": 102.78}, "sites": [["Ta", "4e", 0.0538, 0.2011, 0.9329], ["Ta", "4e", 0.3671, 0.0042, 0.5986], ["Te", "4e", 0.1292, 0.6367, 0.8162], ["Te", "4e", 0.461, 0.064, 0.8338], ["O", "2a", 0, 0, 0], ["O", "2d", 0.5, 0, 0.5], ["O", "4e", 0.0946, 0.5923, 0.6886], ["O", "4e", 0.1142, 0.0977, 0.3531], ["O", "4e", 0.1751, 0.6705, 0.0526], ["O", "4e", 0.2076, 0.196, 0.5439], ["O", "4e", 0.2771, 0.0487, 0.7202], ["O", "4e", 0.2845, 0.065, 0.9104], ["O", "4e", 0.3986, 0.657, 0.8327], ["O", "4e", 0.4803, 0.1914, 0.3284]], "relaxed_in": "r²SCAN", "starting_structure": "a measured one from the Crystallography Open Database"}, "ground_state": {"method": "r²SCAN", "program": "our DFT code", "energy_above_hull_meV_per_atom": 0, "magnetic_order": "none"}, "notes_on_the_results": {"notes": ["Charges from +2 to −4 were calculated, in a supercell of 104 atoms whose images lie 10.4 Å apart. There, at one mean-value k-point, away from Γ, VASP relaxed 52 defect structures with PBEsol, and then, with r²SCAN, the best at each charge that the defect held. A relaxation stops, often at its first step in the second functional, once it is predicted to gain under 4 meV more in the first or 8 meV in the second, and that gain is counted. One that runs out of steps may have up to 50 meV left. The size correction (after Kumagai and Oba) uses a static permittivity of 20 to 27 by axis. Of two sites it is on the one that is lowest at a charge of −4, by 0.44 eV in PBEsol. Its other charges were started only there, and on another site its levels may differ.", "VASP then ran HSE06 on eight of the defect's structures and on the perfect cell, with the atoms held. Those are the states that were stable in r²SCAN or might become so, and the hybrid hasn't tested any other charge. The valence-band top is the perfect cell's highest level, moved by r²SCAN's step from its k-point to the true top, and the gap of 4.7 eV is HSE06's by our DFT code. These values leave out spin–orbit coupling, which narrows the ground state's gap by 0.10 eV.", "As the Fermi level rises through the gap, the defect's charge goes from +2 to +1, then 0, then −4. (+2/+1) lies 0.69 eV above the valence-band top and 3.98 eV below the conduction-band bottom. (+1/0) lies 1.58 eV above the valence-band top and 3.09 eV below the conduction-band bottom. (0/−4) lies 2.38 eV above the valence-band top and 2.30 eV below the conduction-band bottom. It takes more than one electron at once (negative U), and there the charge −1 lies 0.27 eV higher, −2 lies 0.36 eV higher and −3 lies 0.69 eV higher.", "Counting from the valence-band top, the study from r²SCAN's energies, in the same gap, has (+2/+1) at 0.91 eV; (+1/0) at 1.61 eV; (0/−4) at 2.24 eV.", "At a charge of −4, its 3 nearest O (at first 1.86 to 1.89 Å away) move about 0.4 Å outwards. At a charge of 0, with two unpaired electrons and 98% of the atoms' spin on two O, one O atom nearby moves 1.2 Å towards the site, and then has 1 O at 1.22 Å, while 2 other O atoms move 0.7 to 0.8 Å. At a charge of +1, with one unpaired electron and 80% of the atoms' spin on two O, one O atom nearby moves 2.6 Å, into the empty site, and then has 2 O at 1.33 to 1.39 Å. At a charge of +2, one O atom nearby moves 2.7 Å, into the empty site, and then has 2 O at 1.28 to 1.31 Å.", "At a charge of +2, HSE06 leaves a force of 2.0 eV/Å, net of any in the perfect cell, on an atom, so that state might gain up to some tenths of an eV by relaxing."], "on_the_method": {"known_error": "This sort of defect wasn't checked systematically, but donors' levels deeper than 0.1 eV were 0.3 eV from measured ones on average, and anion vacancies' 0.5 eV."}}, "run_times": {"this_property": ["Our DFT code, r²SCAN single point (52 atoms, 18 k-points): 15 s on 16 vCPUs (Intel Xeon).", "Our DFT code, HSE06 single point with band energies (52 atoms, 8 k-points, bands at 2 k-points): 2.1 min on 32 vCPUs (AMD EPYC).", "Our DFT code, r²SCAN single point with band energies (52 atoms, 24 k-points, bands at 4 k-points): 11 s on 16 vCPUs (AMD EPYC).", "Our DFT code, r²SCAN DFPT Γ-point phonons, permittivity and Born charges with their ground state (52 atoms, 18 k-points, further k-points of its own for the field's response): 2.8 min on 16 vCPUs (AMD EPYC).", "pydefect, finite-size charge corrections, 61 runs: 2 to 6 s each on 4 vCPUs, summing to 2.7 min.", "Its runs, timed or not, include those on the perfect crystal, and the semilocal search for the defect's structures."]}}